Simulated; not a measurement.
{"formula": "SrCaGe", "space_group": "Pnma", "property": "band gap", "method": {"name": "HSE06, without phonons or spin–orbit coupling, but for the values that name the coupling", "program": "dft"}, "notes": ["HSE06's band edges were sought on its k-mesh, at points where the ground state's bands lie at or near their edges, and where its own levels pointed to a narrower gap. So a place that symmetry doesn't fix is usually taken from those bands, and is only rough.", "Coordinates of k are in the reciprocal axes of the conventional cell."], "values": {"band_gap_eV": 0.87, "gap_type": "indirect, but nearly direct", "valence_top_at": "near k = (0, 0.04, 0)", "conduction_bottom_at": "Γ", "least_direct_gap_eV": 0.88, "least_direct_gap_at": "Γ", "band_gap_with_spin_orbit_eV": 0.86}, "structure": {"cell": {"a": 8.122, "b": 4.95, "c": 9.112}, "sites": [["Sr", "4c", 0.0217, 0.25, 0.1788], ["Ca", "4c", 0.1474, 0.25, 0.5747], ["Ge", "4c", 0.268, 0.25, 0.8953]], "relaxed_in": "r²SCAN", "starting_structure": "a measured one from the Crystallography Open Database"}, "ground_state": {"method": "r²SCAN", "program": "dft", "energy_above_hull_meV_per_atom": 0, "band_gap_eV": 0.74, "magnetic_order": "none"}, "notes_on_the_results": {"notes": ["At their nearest, the two edges' k-points lie 0.05 Å⁻¹ apart.", "The gap with spin–orbit coupling is HSE06's, less the 0.01 eV that the coupling takes from the gap in r²SCAN on this structure."], "on_the_method": {"known_error": "In our tests on 27 semiconductors to which it gave under 1 eV, HSE06 missed the measured gap by 0.2 eV on average."}}, "run_times": {"this_property": ["HSE06 single point with band energies (12 atoms, 54 k-points, bands at 3 k-points): 94 s on 16 vCPUs (AMD EPYC).", "r²SCAN+SOC single point with band energies (12 atoms, 54 k-points, with a search for the band edges): 2.7 min on 16 vCPUs (AMD EPYC).", "Together these used 69 vCPU-minutes.", "Of these, the runs added for a study of the band edges with spin–orbit coupling used 43 vCPU-minutes."]}}